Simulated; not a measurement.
{"formula": "MgZn4S5", "space_group": "P3m1", "property": "Bader charges", "method": {"name": "r²SCAN, with Bader's analysis of the density", "program": "our DFT code", "known_error": "In our tests on over 100 crystals, our DFT code's and VASP's mean charges of an element differed by 0.01 e in the median, and by about 0.3 e at most, in perchlorates, where our DFT code's match a calculation with all the electrons."}, "notes": ["Sites are numbered by element in the order of the structure's list, and are given only where an element's atoms differ by 0.05 e or more.", "A Bader charge is not an oxidation state: in a salt it's usually smaller, and in an alloy it also counts how the atoms share the space.", "Our own script averages the atoms' charges, and gives any maximum of the density on a bond between two like atoms of a non-metal or metalloid to those atoms.", "The remaining notes are on the crystal's structure and ground state.", "The gap in r²SCAN is typically 20 to 30% too narrow, by our tests."], "structure": {"cell": {"a": 3.844, "c": 31.549}, "sites": [["Mg", "1a", 0, 0, 0], ["Mg", "1a", 0, 0, 0.2048], ["Zn", "1a", 0, 0, 0.4055], ["Zn", "1a", 0, 0, 0.6023], ["Zn", "1a", 0, 0, 0.7991], ["Zn", "1b", "1/3", "2/3", 0.1022], ["Zn", "1b", "1/3", "2/3", 0.3071], ["Zn", "1b", "1/3", "2/3", 0.5039], ["Zn", "1b", "1/3", "2/3", 0.7007], ["Zn", "1b", "1/3", "2/3", 0.8974], ["S", "1a", 0, 0, 0.1269], ["S", "1a", 0, 0, 0.3313], ["S", "1a", 0, 0, 0.5281], ["S", "1a", 0, 0, 0.7249], ["S", "1a", 0, 0, 0.9221], ["S", "1b", "1/3", "2/3", 0.0283], ["S", "1b", "1/3", "2/3", 0.2331], ["S", "1b", "1/3", "2/3", 0.4297], ["S", "1b", "1/3", "2/3", 0.6265], ["S", "1b", "1/3", "2/3", 0.8233]], "relaxed_in": "r²SCAN", "starting_structure": "a calculated one from the Alexandria database"}, "values": {"mean_charges_e": {"Mg": 1.67, "Zn": 0.97, "S": -1.11}, "charges_of_unlike_sites_e": {"S1": -1.15, "S2": -0.97, "S3": -0.97, "S4": -0.97, "S5": -1.15, "S6": -1.5, "S7": -1.5, "S8": -0.97, "S9": -0.97, "S10": -0.97}, "mean_basin_volumes_Å3": {"Mg": 6.1, "Zn": 13.2, "S": 28.6}}, "ground_state": {"method": "r²SCAN", "program": "our DFT code", "energy_above_hull_meV_per_atom": 17, "magnetic_order": "none"}, "run_times": {"this_property": ["Our DFT code, r²SCAN single point with Bader charges (20 atoms, 144 k-points): 28 s on 4 vCPUs (AMD EPYC)."]}}